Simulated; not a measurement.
{"formula": "As2Se3", "space_group": "P2_1/c", "property": "a dopant's or impurity's charge states, levels and formation energy", "of": {"defect": "Sb on Se's site", "site": ["Se", "4e", 0.4401, 0.702, 0.3782]}, "series": ["Guests on Se's site in As2Se3 (P2_1/c)", "Sb on Se's site in different crystals"], "results": {"r²SCAN+rVV10": {"method": {"name": "r²SCAN+rVV10 supercell at one k-point, searched from several starting structures in PBEsol, corrected for its size, and set against HSE06's band edges, with the energies of the states that are stable or nearly so from a larger supercell of 120 atoms at four k-points", "program": "VASP 6.6.1 for the supercells and the alignment of the band edges, and our DFT code for the host's permittivities, gap in HSE06 and competing phases, with our own scripts for the search, the relaxations and the size correction", "known_error": "As it's run here, 23 levels of single acceptors were 0.20 eV from measured ones on average, or 48% of their mean depth, and mostly too deep. It gave no value for 1 more, which may be the harder ones. The tests of the method as it's run here weren't blind: the calculation, and our rules for which values count, were refined after results on those cases had been seen, though nothing was fitted to them. With earlier builds and no larger supercell, a blind test missed our pass mark on 15 acceptors, whose depths were 0.20 eV from measured ones on average (75% of the mean depth), and mostly too large. Formation energies were checked only for 8 interstitial 3d metals in Si, and were 0.43 eV (16%) from measured ones on average, and mostly too low.", "formation_energies": "They are VASP's, all raised by 0.01 eV, which is our DFT code's difference from it on single points at a charge of 0, each with its own elements. That is because VASP's PAW files here are lighter."}, "values": {"host_band_gap_in_HSE06_eV": 2.0, "stable_charges": [3, 1, 0, -1], "further_charges_may_be_stable": true, "transition_levels": [{"charges": "+3/+1", "above_valence_band_eV": 0.05, "below_conduction_band_eV": 1.95}, {"charges": "+1/0", "above_valence_band_eV": 0.5, "below_conduction_band_eV": 1.49}, {"charges": "0/-1", "above_valence_band_eV": 1.02, "below_conduction_band_eV": 0.98}], "formation_energy_with_fermi_level_at_valence_band_top_eV": {"+3": 0.67, "+2": 0.74, "+1": 0.77, "0": 1.27, "-1": 2.29}, "formation_energy_with_fermi_level_in_mid_gap_eV": 1.27, "growth_for_these_energies": {"favours_the_defect": "most", "chemical_potentials_from_elements_at_0_K_eV": {"Sb": -0.38, "Se": -0.23}, "in_equilibrium_with": ["elemental As", "solid Sb₂Se₃ from the Materials Project"]}, "unpaired_electrons": {"+3": 0, "+1": 0, "0": 1, "-1": 0}, "capture_of_a_carrier": {"check_of_the_relaxation_energy": {"method": "r²SCAN+rVV10 in VASP, on its own structures, corrected for each cell's size", "in_the_first_supercell_at_one_k_point_eV": 0.14, "in_120_atoms_with_four_k_points_eV": 0.14}, "charge_before": -1, "captures": "hole", "zero_phonon_line_eV": 1.02, "relaxation_energy_eV": 0.14, "mean_phonon_energy_meV": 19, "huang_rhys_factor": 7.3, "classical_barrier_to_nonradiative_capture_eV": 1.36, "emission_peak_if_radiative_eV": 0.88, "emission_width_at_300_K_eV": 0.21}}, "bader_charges": {"method": "Bader's partition of r²SCAN+rVV10's density in our DFT code, on VASP's structures and spins, in units of e. They are usually much smaller than formal charges.", "by_the_cell's_charge": {"+3": {"guest": 0.87, "atom_that_it_replaces": -0.36, "nearest_neighbours": [{"element": "As", "count": 1, "mean_charge": 0.28, "in_the_perfect_crystal": 0.53}, {"element": "Se", "count": 5, "mean_charge": -0.36, "in_the_perfect_crystal": -0.34}]}, "+1": {"guest": 0.56, "atom_that_it_replaces": -0.36, "nearest_neighbours": [{"element": "As", "count": 2, "mean_charge": 0.29, "in_the_perfect_crystal": 0.54}, {"element": "Se", "count": 1, "mean_charge": -0.36, "in_the_perfect_crystal": -0.33}]}, "0": {"guest": 0.37, "atom_that_it_replaces": -0.36, "nearest_neighbours": [{"element": "As", "count": 2, "mean_charge": 0.25, "in_the_perfect_crystal": 0.54}]}, "−1": {"guest": 0.2, "atom_that_it_replaces": -0.36, "nearest_neighbours": [{"element": "As", "count": 2, "mean_charge": 0.22, "in_the_perfect_crystal": 0.54}]}}}, "second_code": {"method": "Our DFT code repeated the stable states in r²SCAN+rVV10 as single points on VASP's structures and spins, with its own PAW files and its own energies of the elements. It then searched each for a lower electronic state, with the spin free and the atoms held. The structures, the band edges, any change in a larger supercell and any hydrogen-like estimate are taken from the first calculation, so those aren't checked.", "levels_above_valence_band": {"(+3/+1)": {"VASP_eV": 0.05, "dft_eV": 0.04, "difference_as_percent_of_the_gap": -0.2}, "(+1/0)": {"VASP_eV": 0.5, "dft_eV": 0.51, "difference_as_percent_of_the_gap": 0.1}, "(0/−1)": {"VASP_eV": 1.02, "dft_eV": 1.03, "difference_as_percent_of_the_gap": 0.6}}, "formation_energy_from_the_elements_in_mid_gap": {"VASP_eV": 1.12, "dft_eV": 1.12, "difference_as_percent": 0.5}, "search_by_charge": {"+3": "It found no state more than 0.05 eV lower.", "+1": "It found no state more than 0.05 eV lower.", "0": "It found no state more than 0.05 eV lower.", "−1": "It found no state more than 0.05 eV lower."}}, "g0w0": {"method": "Our DFT code ran G₀W₀ from r²SCAN, without spin–orbit coupling, on the host's own cell, with a k-mesh of 4×2×2, and on the defect's closed shells, with the supercell's 60 sites and one k-point. A closed shell's quasiparticle gives the level with the atoms held, and our own code corrects that for the cell's size, taking its charge as a point. VASP's energy of the relaxation that follows is added where an electron leaves, and subtracted where one arrives. A level that takes several electrons at once is the mean of its steps. These levels weren't converged in the cell's size or checked against measurements, and a d or f level can depend strongly on the functional from which G₀W₀ starts.", "host's_gap_eV": 2.13, "levels": {"(+3/+1)": {"r²SCAN+rVV10's_level_as_percent_of_HSE06's_gap": 2, "G₀W₀'s_level_above_its_valence_band_eV": 0.0, "as_percent_of_its_gap": 0, "steps": [{"from_charge": 3, "to_charge": 2, "G₀W₀'s_level_with_the_atoms_held_eV": 0.72, "r²SCAN+rVV10's_relaxation_energy_eV": 0.65, "change_in_a_larger_supercell_eV": -0.01}, {"from_charge": 1, "to_charge": 2, "G₀W₀'s_level_with_the_atoms_held_eV": -0.16, "r²SCAN+rVV10's_relaxation_energy_eV": 0.14, "change_in_a_larger_supercell_eV": -0.03}]}, "(+1/0)": {"r²SCAN+rVV10's_level_as_percent_of_HSE06's_gap": 25, "G₀W₀'s_level_above_its_valence_band_eV": 0.61, "as_percent_of_its_gap": 28, "steps": [{"from_charge": 1, "to_charge": 0, "G₀W₀'s_level_with_the_atoms_held_eV": 1.04, "r²SCAN+rVV10's_relaxation_energy_eV": 0.46, "change_in_a_larger_supercell_eV": 0.02}]}, "(0/−1)": {"r²SCAN+rVV10's_level_as_percent_of_HSE06's_gap": 51, "G₀W₀'s_level_above_its_valence_band_eV": 1.11, "as_percent_of_its_gap": 52, "steps": [{"from_charge": -1, "to_charge": 0, "G₀W₀'s_level_with_the_atoms_held_eV": 0.93, "r²SCAN+rVV10's_relaxation_energy_eV": 0.14, "change_in_a_larger_supercell_eV": 0.04}]}}}}, "HSE06": {"method": {"name": "HSE06 supercell at one k-point, with the atoms relaxed from where r²SCAN+rVV10 left them after a search in PBEsol, and corrected for its size, with r²SCAN+rVV10's changes of energy in a larger supercell of 120 atoms at four k-points", "program": "Our DFT code, after the semilocal runs in VASP 6.6.1, with our own scripts for the search, the relaxations and the size correction", "known_error": "As it's run here, 22 levels of single acceptors were 0.12 eV from measured ones on average, or 29% of their mean depth. It gave no value for 2 more, which may be the harder ones. The tests of the method as it's run here weren't blind: the calculation, and our rules for which values count, were refined after results on those cases had been seen, though nothing was fitted to them."}, "values": {"host_band_gap_eV": 2.04, "stable_charges": [3, 1, 0, -1], "transition_levels": [{"charges": "+3/+1", "above_valence_band_eV": 0.05, "below_conduction_band_eV": 1.98}, {"charges": "+1/0", "above_valence_band_eV": 0.56, "below_conduction_band_eV": 1.48}, {"charges": "0/-1", "above_valence_band_eV": 1.07, "below_conduction_band_eV": 0.96}], "capture_of_a_carrier": {"check_of_the_relaxation_energy": {"method": "r²SCAN+rVV10 in VASP, on its own structures, corrected for each cell's size", "in_the_first_supercell_at_one_k_point_eV": 0.14, "in_120_atoms_with_four_k_points_eV": 0.14}, "charge_before": -1, "captures": "hole", "zero_phonon_line_eV": 1.07, "relaxation_energy_eV": 0.15, "mean_phonon_energy_meV": 20, "huang_rhys_factor": 7.3, "classical_barrier_to_nonradiative_capture_eV": 1.48, "emission_peak_if_radiative_eV": 0.93, "emission_width_at_300_K_eV": 0.21}}}, "DD-RSH-CAM": {"method": {"name": "DD-RSH-CAM supercell at one k-point, with the atoms relaxed from where r²SCAN+rVV10 left them after a search in PBEsol, and corrected for its size, with r²SCAN+rVV10's changes of energy in a larger supercell of 120 atoms at four k-points", "program": "Our DFT code, after the semilocal runs in VASP 6.6.1, with our own scripts for the search, the relaxations and the size correction", "known_error": "As it's run here, 20 levels of single acceptors were 0.53 eV from measured ones on average, or 122% of their mean depth, and mostly too deep. We count that as a miss. It gave no value for 4 more, which may be the harder ones. The tests of the method as it's run here weren't blind: the calculation, and our rules for which values count, were refined after results on those cases had been seen, though nothing was fitted to them."}, "values": {"host_band_gap_eV": 2.16, "stable_charges": [3, 1, 0, -1], "further_charges_may_be_stable": true, "transition_levels": [{"charges": "+3/+1", "above_valence_band_eV": 0.13, "below_conduction_band_eV": 2.02}, {"charges": "+1/0", "above_valence_band_eV": 0.63, "below_conduction_band_eV": 1.53}, {"charges": "0/-1", "above_valence_band_eV": 1.13, "below_conduction_band_eV": 1.03}], "capture_of_a_carrier": {"check_of_the_relaxation_energy": {"method": "r²SCAN+rVV10 in VASP, on its own structures, corrected for each cell's size", "in_the_first_supercell_at_one_k_point_eV": 0.14, "in_120_atoms_with_four_k_points_eV": 0.14}, "charge_before": -1, "captures": "hole", "zero_phonon_line_eV": 1.13, "relaxation_energy_eV": 0.14, "mean_phonon_energy_meV": 20, "huang_rhys_factor": 7.2, "classical_barrier_to_nonradiative_capture_eV": 1.7, "emission_peak_if_radiative_eV": 0.98, "emission_width_at_300_K_eV": 0.21}}}}, "agreement": "The functionals r²SCAN+rVV10, HSE06 and DD-RSH-CAM agree that this defect can turn positive (a donor level) or negative (an acceptor level), and that it is stable at a charge of +3, +1, 0 and −1. A level counts here however deep it is, and needn't dope the crystal. Further charges may be stable in r²SCAN+rVV10 and DD-RSH-CAM. Of the levels that can be compared, (+3/+1) differs most: r²SCAN+rVV10, HSE06 and DD-RSH-CAM put it 2%, 2% and 6% of the way up their gaps, and differ by 4% of the gap. These results aren't independent: the hybrids start from r²SCAN+rVV10's structures and spins, or from each other's, and try no other charge, and r²SCAN+rVV10 takes HSE06's band edges.", "formation_energy_from_the_elements_in_mid_gap": {"about": "The guest comes from its element at 0 K, and any atom that it replaces returns to its own, so no compound limits their chemical potentials. The Fermi level is in the middle of HSE06's gap, and each method has its own lowest charge there. The elements have r²SCAN's structures and magnetic orders in each method, but for weak moments and moves worth under 0.05 eV, and any change that r²SCAN found in a larger supercell is added in each. Unless it's noted otherwise, the r²SCAN and rev-vdW-DF2 values are VASP's, shifted by our DFT code's difference from it on single points in r²SCAN. The HSE06 value comes from the same code and supercells as its levels, with no dispersion forces. The rev-vdW-DF2 value comes from single points in VASP on r²SCAN's structures and spins, at each charge within 0.5 eV of the lowest in r²SCAN. HSE06's and rev-vdW-DF2's formation energies haven't been checked against measurements. The charge in mid-gap is 0 in r²SCAN+rVV10, 0 in HSE06, −1 in rev-vdW-DF2.", "r²SCAN+rVV10": {"program": "VASP, shifted towards our DFT code", "charge": 0, "energy_eV": 1.12}, "HSE06": {"program": "our DFT code", "charge": 0, "energy_eV": 1.18, "by_charge_with_fermi_level_at_valence_band_top_eV": {"+3": 0.51, "+1": 0.62, "0": 1.18, "−1": 2.25}}, "rev-vdW-DF2": {"program": "VASP, shifted towards our DFT code", "charge": -1, "energy_eV": 1.03}, "agreement": {"on_the_sign": "they agree", "spread_eV": 0.15, "spread_as_percent_of_the_mean_size": 14}}, "explaining_quantities": {"about": "These are for the first supercell, and the charges that came out stable, except those whose energy is only an estimate. Each functional relaxes from the last one's structure, and stops once it's predicted to gain under 8 meV more (16 in r²SCAN, after its first step), so distances may be a few hundredths of an Å off its own minimum, or still the last one's. One k-point can split bonds that should be equal, by as much as 6% for a soft centre in a narrow gap, and so a splitting of that size doesn't show a real distortion. A guest's move off its site may be false too. Orbitals are Kohn–Sham ones at the supercell's one k-point, which misses the band edges, and count from that functional's own valence-band top with no correction for the cell's charge, so they aren't transition levels. The nearest atoms needn't all be bonded.", "host_band_edges_on_r²SCAN+rVV10's_structure_with_the_mean_potentials_aligned": {"r²SCAN+rVV10": {"valence_band_top_eV": 0.0, "conduction_band_bottom_eV": 1.48}, "HSE06": {"valence_band_top_eV": -0.25, "conduction_band_bottom_eV": 1.75}}, "host_static_permittivity_in_r²SCAN_principal_values": [7.4, 12.0, 14.9], "r²SCAN+rVV10": {"moments_and_shares": "within VASP's atomic spheres", "nearest_atoms_of_the_replaced_atom_Å": {"As": [2.44, 2.46]}, "by_charge": {"+3": {"nearest_atoms_Å": {"Se": [2.69, 2.72, 3.06, 3.11, 3.13], "As": [2.95]}, "guest_off_its_site_Å": 1.86, "largest_move_of_a_host_atom_Å": 0.5, "the_cell's_moment_μB": 0, "highest_filled_orbital": {"eV": 0.0, "percent_on_the_guest": 7}, "lowest_empty_orbital": {"eV": 0.99, "percent_on_the_guest": 23}}, "+1": {"nearest_atoms_Å": {"As": [2.74, 2.74], "Se": [2.79]}, "guest_off_its_site_Å": 0.5, "largest_move_of_a_host_atom_Å": 0.57, "the_cell's_moment_μB": 0, "highest_filled_orbital": {"eV": 0.06, "percent_on_the_guest": 11}, "lowest_empty_orbital": {"eV": 0.75, "percent_on_the_guest": 19}}, "0": {"nearest_atoms_Å": {"As": [2.69, 2.71, 3.36]}, "guest_off_its_site_Å": 0.3, "largest_move_of_a_host_atom_Å": 0.12, "the_cell's_moment_μB": 1, "moment_on_the_guest_μB": 0.28, "highest_filled_orbital": {"eV": 0.06, "percent_on_the_guest": 10}, "lowest_empty_orbital": {"eV": 0.74, "percent_on_the_guest": 34}}, "-1": {"nearest_atoms_Å": {"As": [2.67, 2.69, 3.29, 3.32]}, "guest_off_its_site_Å": 0.37, "largest_move_of_a_host_atom_Å": 0.12, "the_cell's_moment_μB": 0, "highest_filled_orbital": {"eV": 0.49, "percent_on_the_guest": 34}, "lowest_empty_orbital": {"eV": 1.59, "percent_on_the_guest": 0}}}}, "HSE06": {"moments_and_shares": "Hirshfeld's and Voronoi's, in our DFT code", "nearest_atoms_of_the_replaced_atom_Å": {"As": [2.43, 2.44]}, "by_charge": {"+3": {"nearest_atoms_Å": {"Se": [2.66, 2.69, 3.07, 3.14, 3.15], "As": [2.87]}, "guest_off_its_site_Å": 1.89, "largest_move_of_a_host_atom_Å": 0.52, "the_cell's_moment_μB": 0, "highest_filled_orbital": {"eV": 0.0, "percent_on_the_guest": 7}, "lowest_empty_orbital": {"eV": 1.41, "percent_on_the_guest": 25}}, "+1": {"nearest_atoms_Å": {"As": [2.72, 2.74], "Se": [2.74]}, "guest_off_its_site_Å": 0.58, "largest_move_of_a_host_atom_Å": 0.6, "the_cell's_moment_μB": 0, "highest_filled_orbital": {"eV": 0.08, "percent_on_the_guest": 13}, "lowest_empty_orbital": {"eV": 1.31, "percent_on_the_guest": 20}}, "0": {"nearest_atoms_Å": {"As": [2.67, 2.69]}, "guest_off_its_site_Å": 0.27, "largest_move_of_a_host_atom_Å": 0.09, "the_cell's_moment_μB": 1, "moment_on_the_guest_μB": 0.57, "highest_filled_orbital": {"eV": 0.11, "percent_on_the_guest": 34}, "lowest_empty_orbital": {"eV": 1.2, "percent_on_the_guest": 40}}, "-1": {"nearest_atoms_Å": {"As": [2.65, 2.68, 3.31]}, "guest_off_its_site_Å": 0.4, "largest_move_of_a_host_atom_Å": 0.12, "the_cell's_moment_μB": 0, "highest_filled_orbital": {"eV": 0.66, "percent_on_the_guest": 39}, "lowest_empty_orbital": {"eV": 2.17, "percent_on_the_guest": 0}}}}, "DD-RSH-CAM": {"moments_and_shares": "Hirshfeld's and Voronoi's, in our DFT code", "nearest_atoms_of_the_replaced_atom_Å": {"As": [2.43, 2.44]}, "by_charge": {"+3": {"nearest_atoms_Å": {"Se": [2.66, 2.69, 3.07, 3.14, 3.14], "As": [2.89]}, "guest_off_its_site_Å": 1.89, "largest_move_of_a_host_atom_Å": 0.51, "the_cell's_moment_μB": 0, "highest_filled_orbital": {"eV": 0.01, "percent_on_the_guest": 7}, "lowest_empty_orbital": {"eV": 1.55, "percent_on_the_guest": 25}}, "+1": {"nearest_atoms_Å": {"As": [2.73, 2.74], "Se": [2.74]}, "guest_off_its_site_Å": 0.58, "largest_move_of_a_host_atom_Å": 0.59, "the_cell's_moment_μB": 0, "highest_filled_orbital": {"eV": 0.09, "percent_on_the_guest": 13}, "lowest_empty_orbital": {"eV": 1.44, "percent_on_the_guest": 20}}, "0": {"nearest_atoms_Å": {"As": [2.68, 2.7]}, "guest_off_its_site_Å": 0.28, "largest_move_of_a_host_atom_Å": 0.09, "the_cell's_moment_μB": 1, "moment_on_the_guest_μB": 0.56, "highest_filled_orbital": {"eV": 0.13, "percent_on_the_guest": 35}, "lowest_empty_orbital": {"eV": 1.31, "percent_on_the_guest": 40}}, "-1": {"nearest_atoms_Å": {"As": [2.66, 2.69, 3.31]}, "guest_off_its_site_Å": 0.41, "largest_move_of_a_host_atom_Å": 0.12, "the_cell's_moment_μB": 0, "highest_filled_orbital": {"eV": 0.65, "percent_on_the_guest": 38}, "lowest_empty_orbital": {"eV": 2.3, "percent_on_the_guest": 0}}}}}, "structure": {"host": {"relaxed_in": "r²SCAN+rVV10", "relaxed_by": "our DFT code", "cell": {"a": 4.322, "b": 9.996, "c": 12.807, "beta": 109.2}, "sites": [["As", "4e", 0.108, 0.1757, 0.4892], ["As", "4e", 0.3747, 0.1973, 0.7645], ["Se", "4e", 0.1281, 0.6193, 0.5974], ["Se", "4e", 0.3178, 0.0911, 0.3468], ["Se", "4e", 0.4401, 0.702, 0.3782]], "starting_structure": "a measured one from the Crystallography Open Database"}, "defect_in_r²SCAN+rVV10": {"supercell_vectors_Å": [[0.0, 9.996, 0.0], [0.104, 0.0, 12.094], [12.967, 0.0, 0.006]], "the_16_nearest_atoms_from_the_guest_by_charge_Å": {"+3": [["Se", -1.98, 0.67, 1.69], ["Se", 2.32, 0.69, 1.23], ["As", 1.28, 2.64, 0.27], ["Se", -0.12, -2.54, 1.71], ["Se", -2.42, -1.76, -0.86], ["Se", 2.27, -1.85, -1.09], ["As", -0.28, 1.52, 3.37], ["As", 0.54, -2.62, -2.64], ["As", -2.65, 2.71, 0.47], ["As", -1.59, -3.79, 0.15], ["Se", -1.9, 0.34, -3.74], ["Se", 0.23, 3.57, 2.24], ["Se", -4.01, 1.46, -1.13], ["As", 2.13, 2.35, -3.09], ["As", -2.6, 2.47, -2.86], ["Se", 2.38, 0.12, -4.0]], "+1": [["As", 1.5, 1.63, 1.61], ["As", 1.55, 1.35, -1.82], ["Se", 1.64, -2.25, -0.04], ["Se", 2.27, -0.37, 2.65], ["Se", -2.26, -0.43, 2.69], ["As", -2.86, 1.39, -1.74], ["As", -2.86, 1.61, 1.57], ["Se", 2.16, -0.66, -2.93], ["Se", -2.34, -0.71, -2.8], ["As", 0.0, -3.49, -1.53], ["Se", -2.62, -2.76, 0.29], ["Se", -0.09, 2.22, -3.38], ["Se", -0.06, 2.47, 3.28], ["Se", -4.31, 0.44, -0.04], ["As", -0.65, 0.38, 4.32], ["Se", 4.41, 0.59, -0.05]], "0": [["As", 1.61, 1.23, -1.78], ["As", 1.58, 1.45, 1.67], ["As", -2.66, 1.14, -1.7], ["As", -2.67, 1.35, 1.63], ["Se", -2.06, -0.71, 2.71], ["Se", 1.9, -2.92, 0.27], ["Se", 2.31, -0.59, 2.67], ["Se", -2.14, -0.97, -2.75], ["Se", 2.23, -0.86, -2.76], ["Se", -2.35, -3.04, 0.3], ["Se", 0.0, 1.98, -3.44], ["As", 0.37, -3.79, -1.4], ["Se", 0.05, 2.26, 3.39], ["Se", -0.16, 4.08, -0.37], ["Se", -4.1, 0.18, 0.01], ["As", -0.5, 0.14, 4.36]], "-1": [["As", 1.58, 1.27, -1.73], ["As", 1.58, 1.46, 1.62], ["As", -2.54, 1.23, -1.68], ["As", -2.54, 1.42, 1.6], ["Se", -1.99, -0.63, 2.72], ["Se", -2.06, -0.89, -2.74], ["Se", 1.97, -2.93, 0.36], ["Se", 2.34, -0.53, 2.69], ["Se", 2.26, -0.8, -2.75], ["Se", -2.31, -3.01, 0.32], ["As", 0.45, -3.69, -1.34], ["Se", -4.0, 0.26, 0.01], ["Se", 0.06, 2.06, -3.45], ["Se", 0.12, 2.33, 3.39], ["Se", -0.11, 4.13, -0.37], ["As", -0.44, 0.21, 4.37]]}}}, "notes": {"on all the methods": ["Charges from +3 to −1 were calculated, in a supercell of 60 atoms whose images lie 10.0 Å apart. There, at one mean-value k-point, away from Γ, VASP relaxed 176 defect structures with PBEsol, and then, with r²SCAN+rVV10, the best at each charge that the defect held. A relaxation stops, often at its first step in the second functional, once it is predicted to gain under 4 meV more in the first or 8 meV in the second (16 after its first step), and that gain is counted. One that runs out of steps may have up to 50 meV left. The size correction (after Kumagai and Oba) uses a static permittivity of 7.4 to 14.9 by axis. Of the structures in PBEsol, 44 began from random distortions on the reported site, at charges of +3, +2, +1, 0 and −1. Where PBEsol left other forms near the best there, the lowest few were relaxed in r²SCAN+rVV10 too. Last, nine in PBEsol began from the best structure of a nearby charge. That stage found no clearly lower state that is counted. Since the first supercell's size can decide between close structures, three more of them, at charges of +3 and +2, were relaxed in r²SCAN+rVV10 in a larger one too. No clearly lower state came of that. Each of three sites of Se had its own search through the charges. The numbers here are for the site Se3, on which the defect costs least in r²SCAN+rVV10, to within 0.05 eV, at a charge of 0.", "That near the valence-band top, and at so high a charge, (+3/+1) may not lie in the gap at all, given the error of the correction for the cell's size.", "The levels on the other sites are only for information, and are from r²SCAN+rVV10's energies in the first supercell, counted from HSE06's valence-band top. On Se2 it costs 0.06 eV more in mid-gap, and has (+3/+1) at 0.03 eV; (+1/0) at 0.60 eV; (0/−1) at 0.97 eV. On Se1 it costs 0.12 eV more in mid-gap, and has (+3/+1) at 0.15 eV; (+1/0) at 0.88 eV; (0/−1) at 1.33 eV.", "Only the nearest neighbours are listed, so longer bonds may be left out.", "An element's sites are numbered in the order in which the structure lists them.", "Every value leaves out spin–orbit coupling, which in r²SCAN+rVV10 hardly changes the host's gap.", "The host was relaxed with its symmetry kept. On a coarser k-mesh that both codes took, VASP's gap with the supercell's PAW files differs from our DFT code's in HSE06 by −0.006 eV (−0.3%), and in DD-RSH-CAM by +0.011 eV (+0.5%).", "DD-RSH-CAM's share of exact exchange comes from the electronic permittivity in r²SCAN, and wasn't made self-consistent. Fitted to the screening in the random-phase approximation on r²SCAN's bands, its inverse range is 1.20 Å⁻¹.", "The search can still miss a lower structure. In 91 settled defects of a random sample, twelve further random starting structures at each charge that they held lowered the least energy at some Fermi level by over 0.1 eV in 11, in r²SCAN's first supercell. The median of those falls was 0.4 eV (17% of the gap), and the largest 1.9 eV. Counting unstable charges too, 27 of 424 states fell by over 0.1 eV. This record's values include no such further random structures.", "To scale any error here, 0.1 eV is 5% of this crystal's gap in HSE06. The tests and other runs of ours that the methods' notes cite mostly used earlier builds of the programs."], "on r²SCAN+rVV10": ["Aligned by the mean electrostatic potential, HSE06's valence-band top lies 0.25 eV below r²SCAN+rVV10's, and its conduction-band bottom 0.26 eV above r²SCAN+rVV10's, whose gap is 1.48 eV with the supercell's settings. Unless it is said below, a deep level stays put while those edges move, so its depth changes by that edge's shift.", "With r²SCAN+rVV10, VASP also relaxed the states that are stable or nearly so in a larger supercell, of 120 atoms whose images lie 15.7 Å apart, and corrected them likewise. That changed their energies by +0.02 eV at +3, +0.01 eV at +2, −0.02 eV at +1, 0.00 eV at 0, −0.01 eV at 0 with the hole trapped and +0.04 eV at −1. In that cell they and the perfect crystal were last relaxed with four k-points in place of one, which by itself changed their energies by up to 0.03 eV, except that a state with a trapped or a widely spread carrier kept one, and takes that change from a state without it. The results include those changes, while the structures and the relaxation that follows a capture are the first cell's. Any other charge takes the change of the nearest one that was repeated without a trapped carrier. Counting from the valence-band top, the first cell alone gave (+3/+1) at 0.07 eV; (+1/0) at 0.48 eV; (0/−1) at 0.98 eV.", "The level (+3/+1) takes more than one electron at once, but there the charge +2 lies 0.02 eV higher, so near that a negative U isn't shown.", "At a charge of −1, it has 2 As at 2.68 Å, where Se had 2 As at 2.45 Å, and lies 0.4 Å off the site. At a charge of 0, with one unpaired electron and 50% of the atoms' spin on one Sb, it has 2 As at 2.70 Å, where Se had 2 As at 2.45 Å, and lies 0.3 Å off the site. At a charge of +1, it has 2 As at 2.74 Å and 1 Se at 2.79 Å, where Se had 2 As at 2.45 Å, and lies 0.5 Å off the site. At a charge of +3, it has 5 Se at 2.69 to 3.13 Å and 1 As at 2.95 Å, where Se had 2 As at 2.45 Å (of which 1 As is now 4.42 Å away), and lies 1.9 Å off the site.", "At a charge of −1 the defect can capture a hole from the valence-band top, which frees 1.02 eV. The atoms then move, by 3.0 amu^½ Å in mass-weighted distance, and give 0.14 eV to phonons, so the emission peaks at 0.88 eV. Of that relaxation, 0.03 eV is the correction for the cell's size, mostly for the ions' polarisation beyond it. The motion and its forces are only those within the cell. By the forces that set off that motion, the phonons' mean energy is 19 meV, and so the Huang–Rhys factor is 7.3. That makes the band 0.12 eV wide at half its height in the cold, and 0.21 eV at 300 K. The two states' parabolas cross 1.4 eV up, which is the classical barrier to capture without light. Any error in HSE06's gap passes into these energies. Stiff modes rule the phonons' mean energy, so the Huang–Rhys factor is a lower bound. In our tests of an earlier version of this method in GaN, emission peaks were 0.15 to 0.9 eV too low, or 4 to 26% of its gap.", "The level (+3/+1) lies inside r²SCAN's own valence band, and would leave the gap if it moved with that edge to HSE06's.", "The chemical potentials rest on energies at 0 K in r²SCAN+rVV10, by our DFT code, of the elements, the host and any competing phases, each relaxed within its symmetry and searched for lower magnetic states in small cells. Those phases were picked from lists of known and predicted crystals by earlier calculations and learned potentials' estimates, so one may have been missed. Unmeasured cells that seem to be only the host with a little of the guest weren't counted."], "on HSE06": ["Our DFT code then relaxed the perfect cell and six of the defect's structures in HSE06, on the same lattice but without dispersion forces. The perfect cell's atoms moved by up to 0.03 Å, which gained 0.11 eV, and the defect's structures were given the same moves beforehand. The valence-band top and the gap of 2.04 eV are HSE06's by our DFT code for the crystal's own cell, whose atoms were relaxed likewise, but on a k-mesh and with its symmetry kept. That widened the gap by 0.04 eV.", "At each structure's end our DFT code searched for a lower electronic state, with the net spin free. The atoms were held in that search, so it can miss a state that is lower only once they have moved. For the states that count it found none more than 0.03 eV lower.", "With r²SCAN+rVV10, VASP also relaxed the states that are stable or nearly so in a larger supercell, of 120 atoms whose images lie 15.7 Å apart, and corrected them likewise. That changed their energies by +0.02 eV at +3, +0.01 eV at +2, −0.02 eV at +1, 0.00 eV at 0 and +0.04 eV at −1. In that cell they and the perfect crystal were last relaxed with four k-points in place of one, which by itself changed their energies by up to 0.03 eV, except that a state with a trapped or a widely spread carrier kept one, and takes that change from a state without it. HSE06 wasn't run in that cell, and its energies at those charges are given the same changes. Any other charge takes the change of the nearest one that was repeated without a trapped carrier. Where its own hole is spread and not trapped, that state takes the change of the one without it.", "As the Fermi level rises through the gap, the defect's charge goes from +3 to +1, then 0, then −1. (+3/+1) lies 0.05 eV above the valence-band top and 1.98 eV below the conduction-band bottom. It takes more than one electron at once (negative U), and there the charge +2 lies 0.11 eV higher. (+1/0) lies 0.56 eV above the valence-band top and 1.48 eV below the conduction-band bottom. (0/−1) lies 1.07 eV above the valence-band top and 0.96 eV below the conduction-band bottom.", "Counting from the valence-band top, the study from r²SCAN+rVV10's energies, in HSE06's gap of 2.00 eV on r²SCAN's structure, has (+3/+1) at 0.05 eV; (+1/0) at 0.50 eV; (0/−1) at 1.02 eV.", "At a charge of −1, it has 2 As at 2.65 to 2.68 Å, where Se had 2 As at 2.43 Å, and lies 0.4 Å off the site. At a charge of 0, with one unpaired electron and 57% of the atoms' spin on one Sb, it has 2 As at 2.68 Å, where Se had 2 As at 2.43 Å, and lies 0.3 Å off the site. At a charge of +1, it has 2 As at 2.73 Å and 1 Se at 2.74 Å, where Se had 2 As at 2.43 Å, and lies 0.6 Å off the site. At a charge of +3, it has 5 Se at 2.66 to 3.15 Å and 1 As at 2.87 Å, where Se had 2 As at 2.43 Å (of which 1 As is now 4.44 Å away), and lies 1.9 Å off the site.", "The defect's own relaxation in HSE06 gained 0.03 eV at +3, 0.03 eV at +2, 0.03 eV at +1, 0.00 eV at 0 and 0.01 eV at −1.", "At a charge of −1 the defect can capture a hole from the valence-band top, which frees 1.07 eV. The atoms then move, by 3.3 amu^½ Å in mass-weighted distance, and give 0.15 eV to phonons, so the emission peaks at 0.93 eV. Of that relaxation, 0.03 eV is the correction for the cell's size, mostly for the ions' polarisation beyond it. The motion and its forces are only those within the cell. By the forces that set off that motion, the phonons' mean energy is 20 meV, and so the Huang–Rhys factor is 7.3. That makes the band 0.13 eV wide at half its height in the cold, and 0.21 eV at 300 K. The two states' parabolas cross 1.5 eV up, which is the classical barrier to capture without light. Any error in HSE06's gap passes into these energies. Stiff modes rule the phonons' mean energy, so the Huang–Rhys factor is a lower bound. This hybrid's light, as it's calculated here, wasn't checked against measurement."], "on DD-RSH-CAM": ["Our DFT code then relaxed the perfect cell and six of the defect's structures in DD-RSH-CAM, on the same lattice but without dispersion forces. The perfect cell's atoms moved by up to 0.03 Å, which gained 0.12 eV, and the defect's structures were given the same moves beforehand. The valence-band top and the gap of 2.16 eV are DD-RSH-CAM's by our DFT code for the crystal's own cell, whose atoms were relaxed likewise, but on a k-mesh and with its symmetry kept. That widened the gap by 0.04 eV. DD-RSH-CAM's share of exact exchange falls from 100% at short range to 11% at long range, which is the inverse of the crystal's electronic permittivity, and is half way between at 0.4 Å.", "At each structure's end our DFT code searched for a lower electronic state, with the net spin free. The atoms were held in that search, so it can miss a state that is lower only once they have moved. For the states that count it found none more than 0.03 eV lower.", "With r²SCAN+rVV10, VASP also relaxed the states that are stable or nearly so in a larger supercell, of 120 atoms whose images lie 15.7 Å apart, and corrected them likewise. That changed their energies by +0.02 eV at +3, +0.01 eV at +2, −0.02 eV at +1, 0.00 eV at 0 and +0.04 eV at −1. In that cell they and the perfect crystal were last relaxed with four k-points in place of one, which by itself changed their energies by up to 0.03 eV, except that a state with a trapped or a widely spread carrier kept one, and takes that change from a state without it. DD-RSH-CAM wasn't run in that cell, and its energies at those charges are given the same changes. Any other charge takes the change of the nearest one that was repeated without a trapped carrier. Where its own hole is spread and not trapped, that state takes the change of the one without it.", "As the Fermi level rises through the gap, the defect's charge goes from +3 to +1, then 0, then −1. (+3/+1) lies 0.13 eV above the valence-band top and 2.02 eV below the conduction-band bottom. It takes more than one electron at once, but there the charge +2 lies 0.10 eV higher, so near that a negative U isn't shown. (+1/0) lies 0.63 eV above the valence-band top and 1.53 eV below the conduction-band bottom. (0/−1) lies 1.13 eV above the valence-band top and 1.03 eV below the conduction-band bottom.", "Counting from the valence-band top, the study from r²SCAN+rVV10's energies, in HSE06's gap of 2.0 eV, has (+3/+1) at 0.05 eV; (+1/0) at 0.50 eV; (0/−1) at 1.02 eV. That puts (+3/+1) 1.95 eV, (+1/0) 1.49 eV and (0/−1) 0.98 eV below HSE06's conduction-band bottom.", "At a charge of −1, it has 2 As at 2.66 to 2.69 Å, where Se had 2 As at 2.43 Å, and lies 0.4 Å off the site. At a charge of 0, with one unpaired electron and 56% of the atoms' spin on one Sb, it has 2 As at 2.69 Å, where Se had 2 As at 2.43 Å, and lies 0.3 Å off the site. At a charge of +1, it has 2 As at 2.74 Å and 1 Se at 2.74 Å, where Se had 2 As at 2.43 Å, and lies 0.6 Å off the site. At a charge of +3, it has 5 Se at 2.66 to 3.14 Å and 1 As at 2.89 Å, where Se had 2 As at 2.43 Å (of which 1 As is now 4.44 Å away), and lies 1.9 Å off the site.", "The defect's own relaxation in DD-RSH-CAM gained 0.03 eV at +3, 0.03 eV at +2, 0.03 eV at +1, 0.01 eV at 0 and 0.01 eV at −1.", "At a charge of −1 the defect can capture a hole from the valence-band top, which frees 1.13 eV. The atoms then move, by 3.2 amu^½ Å in mass-weighted distance, and give 0.14 eV to phonons, so the emission peaks at 0.98 eV. Of that relaxation, 0.03 eV is the correction for the cell's size, mostly for the ions' polarisation beyond it. The motion and its forces are only those within the cell. By the forces that set off that motion, the phonons' mean energy is 20 meV, and so the Huang–Rhys factor is 7.2. That makes the band 0.12 eV wide at half its height in the cold, and 0.21 eV at 300 K. The two states' parabolas cross 1.7 eV up, which is the classical barrier to capture without light. Any error in DD-RSH-CAM's gap passes into these energies. Stiff modes rule the phonons' mean energy, so the Huang–Rhys factor is a lower bound. This hybrid's light, as it's calculated here, wasn't checked against measurement."]}, "run_times": ["HSE06 single point, with a search for lower states, in our DFT code, 2 runs (60 atoms): 222 to 887 s each on 8 vCPUs (AMD EPYC, Intel Xeon).", "HSE06 relaxation, with a search for lower states, in our DFT code (60 atoms): 16 s on one H200.", "HSE06 band edges of the host in our DFT code (20 atoms): 18 s on 16 vCPUs (AMD EPYC).", "HSE06 relaxation of the host's own cell in our DFT code (20 atoms): 133 s on 8 vCPUs (Intel Xeon).", "HSE06 band edges of the host in our DFT code (20 atoms): 52 s on 8 vCPUs (AMD EPYC).", "HSE06 relaxation, with a search for lower states, in our DFT code, 6 runs (60 atoms): 412 to 1,582 s each on 8 vCPUs (AMD EPYC, Intel Xeon).", "DD-RSH-CAM single point, with a search for lower states, in our DFT code, 2 runs (60 atoms): 384 to 570 s each on 8 vCPUs (AMD EPYC, Intel Xeon).", "DD-RSH-CAM relaxation, with a search for lower states, in our DFT code, 7 runs (60 atoms): 313 to 1,338 s each on 8 vCPUs (AMD EPYC, Intel Xeon).", "DD-RSH-CAM band edges of the host in our DFT code (20 atoms): 24 s on 16 vCPUs (AMD EPYC).", "DD-RSH-CAM relaxation of the host's own cell in our DFT code (20 atoms): 84 s on 8 vCPUs (AMD EPYC).", "DD-RSH-CAM band edges of the host in our DFT code (20 atoms): 127 s on 8 vCPUs (Intel Xeon).", "HSE06 single point of a reference in our DFT code, 2 runs (2 to 3 atoms): 17 to 18 s each on 8 vCPUs (AMD EPYC).", "r²SCAN+rVV10 single point, with a search for lower states, in our DFT code, 5 runs (60 atoms): 69 to 152 s each on 8 vCPUs (AMD EPYC, Intel Xeon).", "r²SCAN+rVV10 single point of a reference in our DFT code, 2 runs (2 to 3 atoms): 3 to 10 s each on 8 vCPUs (AMD EPYC).", "G₀W₀ of the host in our DFT code (20 atoms): 68 s on 16 vCPUs (Intel Xeon).", "G₀W₀ of a doped supercell in our DFT code, 3 runs (60 atoms): 238 to 288 s each on 16 vCPUs (Intel Xeon)."]}